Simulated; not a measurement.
{"series": "β-Hydride elimination from OEt in MMe3(OEt), in the gas", "what_changes": "the central atom, M", "about": "These values are gathered from the members' own records, and the series may have further members that aren't given here. A pair of members is compared in the methods that have both. The methods disagree on it if two put it in opposite orders, each by more than any stated margin, and it's otherwise too close to tell if one is within that margin. Signs are counted likewise. A percentage is null where the mean size is within the margin. Agreement between methods doesn't show that they're right.", "quantities": [{"quantity": "the reaction's enthalpy at 298 K, in kJ/mol", "methods_and_checks": ["Single points, in Gaussian bases, on PBE0-D3(BJ) structures, with shared vibrational and spin–orbit terms. CCSD(T) is in a triple-zeta basis, with MP2's correction to quadruple zeta. A member may never have been made. The check that follows covers only the members that are marked as within it. On 16 measured enthalpies of reductive elimination (of H2, CH4, SiH4 or a halogen, mostly from groups 13 and 14), ωB97M-V is off by a mean of 11 kJ/mol (3.7%), and passes the marks that were set beforehand."], "members": [{"member": "SiMe3(OEt)", "ωB97M-V": 168.2, "PBE0-D3(BJ)": 168.8, "r²SCAN-D4": 168.1, "ωB97M(2)": 166.1, "CCSD(T)": 168.6}, {"member": "GeMe3(OEt)", "ωB97M-V": 104.2, "PBE0-D3(BJ)": 107.4, "r²SCAN-D4": 105.7, "ωB97M(2)": 105.6, "CCSD(T)": 106.2}, {"member": "SnMe3(OEt)", "ωB97M-V": 92.8, "PBE0-D3(BJ)": 96.8, "r²SCAN-D4": 97.3, "ωB97M(2)": 95.1, "CCSD(T)": 96.3}], "agreement": {"margin": 4.0, "all methods": {"on_each_member's_sign": {"agree": 3, "disagree": 0}, "on_each_pair's_order": {"agree": 3, "disagree": 0}}, "PBE0-D3(BJ) against ωB97M-V": {"on_each_member's_sign": {"agree": 3, "disagree": 0}, "on_each_pair's_order": {"agree": 3, "disagree": 0}, "mean_difference": 2.6, "mean_absolute_difference_as_percent_of_the_mean_size": 2.1, "mean_absolute_difference_in_changes_between_members_as_percent_of_their_mean_size": 4.5}, "r²SCAN-D4 against ωB97M-V": {"on_each_member's_sign": {"agree": 3, "disagree": 0}, "on_each_pair's_order": {"agree": 3, "disagree": 0}, "mean_difference": 1.97, "mean_absolute_difference_as_percent_of_the_mean_size": 1.7, "mean_absolute_difference_in_changes_between_members_as_percent_of_their_mean_size": 6.1}, "ωB97M(2) against ωB97M-V": {"on_each_member's_sign": {"agree": 3, "disagree": 0}, "on_each_pair's_order": {"agree": 3, "disagree": 0}, "mean_difference": 0.533, "mean_absolute_difference_as_percent_of_the_mean_size": 1.6, "mean_absolute_difference_in_changes_between_members_as_percent_of_their_mean_size": 5.8}, "CCSD(T) against ωB97M-V": {"on_each_member's_sign": {"agree": 3, "disagree": 0}, "on_each_pair's_order": {"agree": 3, "disagree": 0}, "mean_difference": 1.97, "mean_absolute_difference_as_percent_of_the_mean_size": 1.6, "mean_absolute_difference_in_changes_between_members_as_percent_of_their_mean_size": 4.1}}}, {"quantity": "the saddle point's enthalpy over the separate reactants at 298 K, in kJ/mol", "methods_and_checks": ["Single points, in Gaussian bases, on PBE0-D3(BJ) structures, with shared vibrational and spin–orbit terms. CCSD(T) is in a triple-zeta basis, with MP2's correction to quadruple zeta. A member may never have been made. The check that follows covers only the members that are marked as within it. A check on 9 measured activation energies (of β-hydride elimination from alkyls of B, Al and Ga, and of the decay of SiH4, Si2H6 and GeH4) missed its marks, as only 5 gave a saddle in PBE0. With ωB97M-V added for such saddles, 9 of the same cases give one, and ωB97M-V is off by a mean of 10 kJ/mol (6.3%), and most on Si2H6, whose saddle lies under its products. Its changes between like molecules are 83% off, and too few are clear for a verdict."], "members": [{"member": "SiMe3(OEt)", "ωB97M-V": 298.0, "PBE0-D3(BJ)": 286.7, "r²SCAN-D4": 281.8, "ωB97M(2)": 301.4, "CCSD(T)": 304.9}, {"member": "GeMe3(OEt)", "ωB97M-V": 254.9, "PBE0-D3(BJ)": 245.0, "r²SCAN-D4": 238.6, "ωB97M(2)": 260.1, "CCSD(T)": 262.0}, {"member": "SnMe3(OEt)", "ωB97M-V": 203.0, "PBE0-D3(BJ)": 193.3, "r²SCAN-D4": 184.3, "ωB97M(2)": 207.2, "CCSD(T)": 207.4}], "agreement": {"margin": 4.0, "all methods": {"on_each_member's_sign": {"agree": 3, "disagree": 0}, "on_each_pair's_order": {"agree": 3, "disagree": 0}}, "PBE0-D3(BJ) against ωB97M-V": {"on_each_member's_sign": {"agree": 3, "disagree": 0}, "on_each_pair's_order": {"agree": 3, "disagree": 0}, "mean_difference": -10.3, "mean_absolute_difference_as_percent_of_the_mean_size": 4.1, "mean_absolute_difference_in_changes_between_members_as_percent_of_their_mean_size": 1.7}, "r²SCAN-D4 against ωB97M-V": {"on_each_member's_sign": {"agree": 3, "disagree": 0}, "on_each_pair's_order": {"agree": 3, "disagree": 0}, "mean_difference": -17.1, "mean_absolute_difference_as_percent_of_the_mean_size": 6.8, "mean_absolute_difference_in_changes_between_members_as_percent_of_their_mean_size": 2.6}, "ωB97M(2) against ωB97M-V": {"on_each_member's_sign": {"agree": 3, "disagree": 0}, "on_each_pair's_order": {"agree": 3, "disagree": 0}, "mean_difference": 4.27, "mean_absolute_difference_as_percent_of_the_mean_size": 1.7, "mean_absolute_difference_in_changes_between_members_as_percent_of_their_mean_size": 1.9}, "CCSD(T) against ωB97M-V": {"on_each_member's_sign": {"agree": 3, "disagree": 0}, "on_each_pair's_order": {"agree": 3, "disagree": 0}, "mean_difference": 6.13, "mean_absolute_difference_as_percent_of_the_mean_size": 2.4, "mean_absolute_difference_in_changes_between_members_as_percent_of_their_mean_size": 2.8}}}]}